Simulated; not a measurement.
{"formula": "NiNb2O6", "space_group": "P4_2/mnm", "property": "shifts of the vibrations at Γ with pressure", "method": {"name": "harmonic modes at Γ, from force constants by displacements in r²SCAN+U, in cells with 2% less and more volume, with the shape and atoms relaxed, in the same magnetic order", "program": "The DFT code, with our own scripts for the modes and their slopes", "known_error": "We haven't tested a magnet's slopes against measurement, but in 14 insulators without moments, half of 62 measured slopes, all under 10 cm⁻¹ per GPa, were met within 0.4."}, "notes": ["A Grüneisen parameter is −d ln ν/d ln V, and a slope is that times the frequency over the bulk modulus, both at zero pressure and 0 K.", "A line whose frequency is imaginary or zero is given no shift.", "In our tests, two codes' Grüneisen parameters differed by up to 0.15 for lines above 170 cm⁻¹, and mostly by up to 0.4 for those from 90 to 150, and none under 90 was compared. For a line near 90 cm⁻¹ that pressure softens fast, they were −5.9 and −4.4.", "Polar modes are taken at their transverse frequencies.", "The magnetic order lowers the symmetry, and so splits some lines. Their means are given.", "A negative frequency is an imaginary one.", "The remaining notes are on the crystal's structure and ground state.", "In our tests on oxides of divalent Mn or Ni, the gap in r²SCAN with a U was mostly too narrow, by up to 1.8 eV.", "r²SCAN+U can choose the wrong magnetic order, or give one to a crystal that really has none."], "caution": "Some of these results are doubtful; see the notes after them.", "structure": {"cell": {"a": 4.733, "c": 9.098}, "sites": [["Ni", "2a", 0, 0, 0], ["Nb", "4e", 0, 0, 0.3315], ["O", "4f", 0.3097, 0.3097, 0], ["O", "8j", 0.2976, 0.2976, 0.3262]], "relaxed_in": "r²SCAN+U (U = 2.4 eV on Ni)", "starting_structure": "a calculated one from the Materials Project"}, "values": {"highest_mode_slope_cm-1_per_GPa": null, "highest_mode_gruneisen_parameter": null, "least_gruneisen_parameter_of_modes_from_50_cm-1": null, "modes": [{"frequency_cm-1": -101, "symmetry": "Eg", "allowed_in": "Raman", "gruneisen_parameter": null, "slope_cm-1_per_GPa": null, "kinetic_energy_and_motion": "Nb 98%"}, {"frequency_cm-1": 131, "symmetry": "B1g", "allowed_in": "Raman", "gruneisen_parameter": null, "slope_cm-1_per_GPa": null, "kinetic_energy_and_motion": "O 100%"}, {"frequency_cm-1": 147, "symmetry": "B1u", "allowed_in": "neither Raman nor infrared", "gruneisen_parameter": null, "slope_cm-1_per_GPa": null, "kinetic_energy_and_motion": "Nb 60%, Ni 33%"}, {"frequency_cm-1": 147, "symmetry": "Eu", "allowed_in": "infrared", "gruneisen_parameter": null, "slope_cm-1_per_GPa": null, "kinetic_energy_and_motion": "Ni 69%, Nb 22%"}, {"frequency_cm-1": 185, "symmetry": "Eu", "allowed_in": "infrared", "gruneisen_parameter": null, "slope_cm-1_per_GPa": null, "kinetic_energy_and_motion": "Nb 43%, O 34%, Ni 24%"}, {"frequency_cm-1": 189, "symmetry": "Eg", "allowed_in": "Raman", "gruneisen_parameter": null, "slope_cm-1_per_GPa": null, "kinetic_energy_and_motion": "O 83%, Nb 17%"}, {"frequency_cm-1": 207, "symmetry": "A1u", "allowed_in": "neither Raman nor infrared", "gruneisen_parameter": null, "slope_cm-1_per_GPa": null, "kinetic_energy_and_motion": "O 100%"}, {"frequency_cm-1": 208, "symmetry": "A2g", "allowed_in": "neither Raman nor infrared", "gruneisen_parameter": null, "slope_cm-1_per_GPa": null, "kinetic_energy_and_motion": "O 100%"}, {"frequency_cm-1": 226, "symmetry": "Eu", "allowed_in": "infrared", "gruneisen_parameter": null, "slope_cm-1_per_GPa": null, "kinetic_energy_and_motion": "Ni 61%, O 37%"}, {"frequency_cm-1": 229, "symmetry": "A2u", "allowed_in": "infrared", "gruneisen_parameter": null, "slope_cm-1_per_GPa": null, "kinetic_energy_and_motion": "O 65%, Nb 35%; stretches Nb–O"}, {"frequency_cm-1": 251, "symmetry": "Eg", "allowed_in": "Raman", "gruneisen_parameter": null, "slope_cm-1_per_GPa": null, "kinetic_energy_and_motion": "Nb 68%, O 32%"}, {"frequency_cm-1": 261, "symmetry": "B1u", "allowed_in": "neither Raman nor infrared", "gruneisen_parameter": null, "slope_cm-1_per_GPa": null, "kinetic_energy_and_motion": "Ni 63%, Nb 28%"}, {"frequency_cm-1": 263, "symmetry": "A2u", "allowed_in": "infrared", "gruneisen_parameter": null, "slope_cm-1_per_GPa": null, "kinetic_energy_and_motion": "Ni 82%; stretches Ni–O"}, {"frequency_cm-1": 275, "symmetry": "B2g", "allowed_in": "Raman", "gruneisen_parameter": null, "slope_cm-1_per_GPa": null, "kinetic_energy_and_motion": "Nb 72%, O 28%"}, {"frequency_cm-1": 278, "symmetry": "Eu", "allowed_in": "infrared", "gruneisen_parameter": null, "slope_cm-1_per_GPa": null, "kinetic_energy_and_motion": "Nb 48%, O 29%, Ni 23%"}, {"frequency_cm-1": 308, "symmetry": "Eu", "allowed_in": "infrared", "gruneisen_parameter": null, "slope_cm-1_per_GPa": null, "kinetic_energy_and_motion": "O 93%"}, {"frequency_cm-1": 319, "symmetry": "A1g", "allowed_in": "Raman", "gruneisen_parameter": null, "slope_cm-1_per_GPa": null, "kinetic_energy_and_motion": "Nb 95%"}, {"frequency_cm-1": 326, "symmetry": "B1g", "allowed_in": "Raman", "gruneisen_parameter": null, "slope_cm-1_per_GPa": null, "kinetic_energy_and_motion": "O 100%"}, {"frequency_cm-1": 384, "symmetry": "B2u", "allowed_in": "neither Raman nor infrared", "gruneisen_parameter": null, "slope_cm-1_per_GPa": null, "kinetic_energy_and_motion": "O 100%"}, {"frequency_cm-1": 398, "symmetry": "Eg", "allowed_in": "Raman", "gruneisen_parameter": null, "slope_cm-1_per_GPa": null, "kinetic_energy_and_motion": "O 99%; stretches Nb–O"}, {"frequency_cm-1": 409, "symmetry": "B1u", "allowed_in": "neither Raman nor infrared", "gruneisen_parameter": null, "slope_cm-1_per_GPa": null, "kinetic_energy_and_motion": "O 93%; stretches Ni–O and Nb–O"}, {"frequency_cm-1": 416, "symmetry": "Eg", "allowed_in": "Raman", "gruneisen_parameter": null, "slope_cm-1_per_GPa": null, "kinetic_energy_and_motion": "O 84%, Nb 16%; stretches Ni–O and Nb–O"}, {"frequency_cm-1": 418, "symmetry": "A2g", "allowed_in": "neither Raman nor infrared", "gruneisen_parameter": null, "slope_cm-1_per_GPa": null, "kinetic_energy_and_motion": "O 100%"}, {"frequency_cm-1": 434, "symmetry": "Eu", "allowed_in": "infrared", "gruneisen_parameter": null, "slope_cm-1_per_GPa": null, "kinetic_energy_and_motion": "O 91%; stretches Ni–O and Nb–O"}, {"frequency_cm-1": 467, "symmetry": "A1g", "allowed_in": "Raman", "gruneisen_parameter": null, "slope_cm-1_per_GPa": null, "kinetic_energy_and_motion": "O 96%; stretches Ni–O and Nb–O"}, {"frequency_cm-1": 498, "symmetry": "Eu", "allowed_in": "infrared", "gruneisen_parameter": null, "slope_cm-1_per_GPa": null, "kinetic_energy_and_motion": "O 82%, Nb 17%; stretches Nb–O"}, {"frequency_cm-1": 515, "symmetry": "Eg", "allowed_in": "Raman", "gruneisen_parameter": null, "slope_cm-1_per_GPa": null, "kinetic_energy_and_motion": "O 100%; stretches Nb–O"}, {"frequency_cm-1": 521, "symmetry": "A2u", "allowed_in": "infrared", "gruneisen_parameter": null, "slope_cm-1_per_GPa": null, "kinetic_energy_and_motion": "O 100%; stretches Nb–O and Ni–O"}, {"frequency_cm-1": 534, "symmetry": "B2g", "allowed_in": "Raman", "gruneisen_parameter": null, "slope_cm-1_per_GPa": null, "kinetic_energy_and_motion": "O 90%; stretches Ni–O"}, {"frequency_cm-1": 537, "symmetry": "Eu", "allowed_in": "infrared", "gruneisen_parameter": null, "slope_cm-1_per_GPa": null, "kinetic_energy_and_motion": "O 96%; stretches Nb–O"}, {"frequency_cm-1": 563, "symmetry": "B1u", "allowed_in": "neither Raman nor infrared", "gruneisen_parameter": null, "slope_cm-1_per_GPa": null, "kinetic_energy_and_motion": "O 100%; stretches Nb–O"}, {"frequency_cm-1": 583, "symmetry": "A1g", "allowed_in": "Raman", "gruneisen_parameter": null, "slope_cm-1_per_GPa": null, "kinetic_energy_and_motion": "O 100%; stretches Nb–O"}, {"frequency_cm-1": 671, "symmetry": "A1g", "allowed_in": "Raman", "gruneisen_parameter": null, "slope_cm-1_per_GPa": null, "kinetic_energy_and_motion": "O 99%; stretches Ni–O and Nb–O"}, {"frequency_cm-1": 683, "symmetry": "B1u", "allowed_in": "neither Raman nor infrared", "gruneisen_parameter": null, "slope_cm-1_per_GPa": null, "kinetic_energy_and_motion": "O 91%; stretches Nb–O"}, {"frequency_cm-1": 688, "symmetry": "B2g", "allowed_in": "Raman", "gruneisen_parameter": null, "slope_cm-1_per_GPa": null, "kinetic_energy_and_motion": "O 86%; stretches Nb–O and Ni–O"}, {"frequency_cm-1": 826, "symmetry": "A2u", "allowed_in": "infrared", "gruneisen_parameter": null, "slope_cm-1_per_GPa": null, "kinetic_energy_and_motion": "O 100%; stretches Nb–O"}, {"frequency_cm-1": 857, "symmetry": "B2g", "allowed_in": "Raman", "gruneisen_parameter": null, "slope_cm-1_per_GPa": null, "kinetic_energy_and_motion": "O 96%; stretches Nb–O"}], "bulk_modulus_GPa": 197, "percent_change_of_axes_for_1_percent_of_volume": {"a": 0.41, "c": 0.19}}, "ground_state": {"method": "r²SCAN+U", "program": "dft", "energy_above_hull_meV_per_atom": 30, "magnetic_order": "antiferromagnetic"}, "notes_on_the_results": {"notes": ["An imaginary frequency means that in r²SCAN+U the crystal would distort along that vibration. Moving the atoms along the vibration at 101i cm⁻¹ would lower the space group to P2_1/c or C2/m, or further, depending on how its components are combined.", "No shift counts as a value, since the structure is unstable as calculated.", "Its harmonic spectrum, by frozen waves, has a mode of 101i cm⁻¹ at Γ, so the crystal may distort at 0 K, and all of this is for the undistorted structure.", "The remaining notes are on the crystal's structure and ground state.", "The crystal lies 30 meV per atom above another structure of this formula, a measured one (COD 2002316) in space group Pbcn."]}, "run_times": {"this_property": ["r²SCAN+U relaxation in a fixed cell, 6 runs (36 atoms, 90 k-points, spin-polarised): from 1.7 min (3 steps) to 3.0 min (5 steps) on 16 vCPUs (AMD EPYC), summing to 14 min.", "r²SCAN+U finite-difference Γ-point phonons with their ground state, 3 runs (36 atoms, 32 k-points, spin-polarised): 7.5 to 15 min each on 16 vCPUs (AMD EPYC), summing to 34 min.", "Together these used 13 vCPU-hours."]}}